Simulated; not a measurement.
{"title": "Mn dissolved in Ni₃Si", "series": ["Guests in Ni₃Si, between the sites", "Guests in Ni₃Si, on the Ni site", "Guests in Ni₃Si, on the Si site", "Mn in silicides, between the sites", "Mn in silicides, on a metal's site", "Mn in silicides, on a non-metal's site"], "method": "Plane-wave PAW DFT in our DFT code, in a neutral periodic cell of the ideal crystal, of fixed size, at 0 K, with no zero-point energy or spin–orbit coupling. The learned potential PET-MAD-S 1.6 proposed starting structures, and gives none of the values. r²SCAN relaxed them with quicker settings: a 2×2×2 k-mesh, a smearing of 0.2 eV, coarser grids, larger cores for a host's late metals, and plane waves that fade out around 390 eV. r²SCAN's energies are single points at those structures, on a 7×7×7 mesh (interpolated from a coarser one) with that cutoff at 510 eV and a search for lower electronic and magnetic states, and are extrapolated from a smearing of 0.1 eV to none. PBEsol, RPBE and optB86b-vdW gave single points on the coarse mesh, with spin only where r²SCAN has moments and with those structures stretched to each one's own lattice, and take r²SCAN's correction for the mesh.", "definitions": "A solution energy is that of putting one guest atom in the crystal, and is positive where that costs energy. The guest comes from face-centred cubic Mn (not the measured α phase), begun antiferromagnetic, whose atoms' moments, in μB, are 3.7 in r²SCAN, 0.8 in PBEsol, 2.1 in RPBE and 1.3 in optB86b-vdW. A removed host atom goes to a reservoir at either of two limits. Each is where the host meets that pure element (face-centred cubic Ni; diamond-cubic Si) or, if that comes first, where the other element's vacancies cost nothing. Each method has its own limits, which are named as in r²SCAN. These are outer bounds, which ignore antisites, the host's other compounds and any that the guest would form. A relaxation volume is by how much the defect would swell a free crystal, from the cell's pressure. The strain energy is roughly what that swelling would take off the solution energy, and hasn't been taken off. A route's highest saddle includes the making of any vacancy, and so is its activation energy in equilibrium, along its easiest direction. Routes and sites that aren't listed aren't compared, and may be lower.", "known_errors": "These solution energies haven't been checked against measurements. Interstitials' barriers in compounds haven't been checked against measurements. In compounds, activation energies were on average 51% off the measured ones, and 9 of 10 were too high. That misses our mark for the values. In tests, a final mesh 1.6 times as dense moved 9 solution energies by 0.03 eV on average (0.9% of their size, and 0.06 eV at most). Cells of twice the size moved 15 solution energies by 0.05 eV on average (1.4% of their size, and 0.19 eV at most). VASP in our DFT code's place moved 9 solution energies by 0.01 eV on average (0.3% of their size, and 0.03 eV at most).", "doubts": ["Some of these results are doubtful; see the notes after them."], "host": {"name": "Ni₃Si", "structure": "Cu₃Au type", "space_group": "Pm-3m (221)", "r²SCAN lattice constants, Å": [3.464, 3.464, 3.464], "r²SCAN bulk modulus, GPa": 240, "supercell": "108 sites, at least 10.39 Å from their images", "formation energy, eV per atom": {"r²SCAN": -0.43, "PBEsol": -0.53, "RPBE": -0.43, "optB86b-vdW": -0.45}, "r²SCAN mean Bader charges, e": {"Ni": -0.16, "Si": 0.47}, "r²SCAN chemical potentials, in eV from the pure elements'": {"Ni-rich": {"Ni": 0.0, "Si": -1.74}, "Si-rich": {"Ni": -0.58, "Si": 0.0}}}, "sites": {"on the Ni site": {"solution energy, eV": {"against pure Ni": {"r²SCAN": 0.1, "PBEsol": 0.57, "RPBE": 0.28, "optB86b-vdW": 0.44}, "Ni-rich": {"r²SCAN": 0.1, "PBEsol": 0.57, "RPBE": 0.28, "optB86b-vdW": 0.44}, "Si-rich": {"r²SCAN": -0.48, "PBEsol": -0.14, "RPBE": -0.29, "optB86b-vdW": -0.16}}, "agreement": "r²SCAN, PBEsol, RPBE and optB86b-vdW put its value against pure Ni from 0.10 to 0.57 eV, a spread of 470% of r²SCAN's value.", "in r²SCAN": {"guest's nearest atoms' distances, Å": {"Ni": [2.45, 2.45, 2.45, 2.45, 2.45, 2.45, 2.45, 2.45], "Si": [2.55, 2.55, 2.55, 2.55]}, "guest's Bader charge, e": 0.64, "guest's Bader volume, Å³": 9.5, "guest's moment, μB": 3.23, "relaxation volume, Å³": 3.6, "those distances in the perfect crystal, Å": {"Si": [2.45, 2.45, 2.45, 2.45], "Ni": [2.45, 2.45, 2.45, 2.45, 2.45, 2.45, 2.45, 2.45]}, "guest's distance from the site, Å": 0.0, "largest move of a host atom, Å": 0.1, "strain energy of the fixed cell, eV": 0.01, "atoms around the guest (x y z from it, Å)": "Ni 0.00 -1.75 1.72; Ni 0.00 1.75 1.72; Ni -1.75 0.00 -1.72; Ni 1.75 0.00 -1.72; Ni -1.75 0.00 1.72; Ni 0.00 -1.75 -1.72; Ni 0.00 1.75 -1.72; Ni 1.75 0.00 1.72; Si 1.80 -1.80 0.00; Si -1.80 -1.80 0.00; Si -1.80 1.80 0.00; Si 1.80 1.80 0.00; Ni 0.00 0.00 3.45; Ni 0.00 0.00 -3.45; Ni 0.00 -3.47 0.00; Ni -3.47 0.00 0.00; Ni 3.47 0.00 0.00; Ni 0.00 3.47 0.00"}}, "on the Si site": {"solution energy, eV": {"against pure Si": {"r²SCAN": 1.39, "PBEsol": 2.24, "RPBE": 1.6, "optB86b-vdW": 1.83}, "Ni-rich": {"r²SCAN": -0.35, "PBEsol": 0.12, "RPBE": -0.1, "optB86b-vdW": 0.03}, "Si-rich": {"r²SCAN": 1.39, "PBEsol": 2.24, "RPBE": 1.6, "optB86b-vdW": 1.83}}, "agreement": "r²SCAN, PBEsol, RPBE and optB86b-vdW put its value against pure Si from 1.39 to 2.24 eV, a spread of 61% of r²SCAN's value.", "in r²SCAN": {"guest's nearest atoms' distances, Å": {"Ni": [2.49, 2.49, 2.49, 2.49, 2.49, 2.49, 2.49, 2.49, 2.49, 2.49, 2.49, 2.49]}, "guest's Bader charge, e": 0.72, "guest's Bader volume, Å³": 9.7, "guest's moment, μB": 3.61, "relaxation volume, Å³": 3.6, "those distances in the perfect crystal, Å": {"Ni": [2.45, 2.45, 2.45, 2.45, 2.45, 2.45, 2.45, 2.45, 2.45, 2.45, 2.45, 2.45]}, "guest's distance from the site, Å": 0.0, "largest move of a host atom, Å": 0.04, "strain energy of the fixed cell, eV": 0.01, "atoms around the guest (x y z from it, Å)": "Ni -1.76 0.00 -1.76; Ni -1.76 1.76 0.00; Ni 0.00 1.76 -1.76; Ni 0.00 -1.76 -1.76; Ni 1.76 1.76 0.00; Ni 1.76 0.00 -1.76; Ni 0.00 1.76 1.76; Ni -1.76 -1.76 0.00; Ni 1.76 0.00 1.76; Ni -1.76 0.00 1.76; Ni 0.00 -1.76 1.76; Ni 1.76 -1.76 0.00; Si -3.44 0.00 0.00; Si 0.00 -3.44 0.00; Si 0.00 0.00 -3.44; Si 0.00 3.44 0.00; Si 0.00 0.00 3.44; Si 3.44 0.00 0.00"}}, "added, as an interstitial": {"solution energy, eV": {"r²SCAN": 3.59, "PBEsol": 4.06, "RPBE": 3.28, "optB86b-vdW": 3.62}, "agreement": "r²SCAN, PBEsol, RPBE and optB86b-vdW put it from 3.28 to 4.06 eV, a spread of 22% of r²SCAN's value.", "in r²SCAN": {"form": "The guest is on a site of Ni, 0.12 Å from its centre. Empty or shared site: Ni (2.3 Å from the guest). An atom of Ni (2.5 Å from the guest) lies off the sites, 2.04 Å from an atom of Ni. An atom of Ni (2.5 Å from the guest) lies off the sites, 2.04 Å from an atom of Ni.", "guest's nearest atoms' distances, Å": {"Ni": [2.49, 2.5, 2.5, 2.5, 2.52, 2.52, 2.53, 2.54, 2.54], "Si": [2.6, 2.6, 2.61, 2.61]}, "guest's Bader charge, e": 0.76, "guest's Bader volume, Å³": 9.6, "guest's moment, μB": 3.4, "relaxation volume, Å³": 22.3, "atoms around the guest (x y z from it, Å)": "Ni -1.63 0.00 1.88; Ni 1.86 0.00 -1.67; Ni -1.64 1.85 0.37; Ni -1.65 -1.85 0.37; Ni 1.82 1.74 0.08; Ni 1.82 -1.74 0.08; Ni 1.78 0.00 1.80; Ni -1.62 -1.02 -1.67; Ni -1.62 1.02 -1.67; Si 0.34 -1.91 -1.73; Si 0.34 1.91 -1.73; Si 0.11 -1.79 1.89; Si 0.11 1.79 1.89; Ni -3.30 0.00 0.02; Ni 0.05 0.00 -3.33; Ni 0.11 -3.49 0.09; Ni 0.11 3.49 0.09", "strain energy of the fixed cell, eV": 0.33}}}, "compared": {"Ni-rich": {"lowest of these sites": {"r²SCAN": "Si site", "PBEsol": "Si site", "RPBE": "Si site", "optB86b-vdW": "Si site"}, "each route's highest saddle over the guest on its lowest site, eV": {"as an interstitial": {"r²SCAN": 5.11, "PBEsol": 4.62, "RPBE": 4.14, "optB86b-vdW": 4.25}, "by Ni vacancies": {"r²SCAN": 3.11, "PBEsol": 3.25, "RPBE": 2.71, "optB86b-vdW": 2.95}}, "lowest of these routes": {"r²SCAN": "by Ni vacancies", "PBEsol": "by Ni vacancies", "RPBE": "by Ni vacancies", "optB86b-vdW": "by Ni vacancies"}}, "Si-rich": {"lowest of these sites": {"r²SCAN": "Ni site", "PBEsol": "Ni site", "RPBE": "Ni site", "optB86b-vdW": "Ni site"}, "each route's highest saddle over the guest on its lowest site, eV": {"as an interstitial": {"r²SCAN": 5.25, "PBEsol": 4.88, "RPBE": 4.33, "optB86b-vdW": 4.43}, "by Ni vacancies": {"r²SCAN": 2.08, "PBEsol": 2.09, "RPBE": 1.76, "optB86b-vdW": 1.93}}, "lowest of these routes": {"r²SCAN": "by Ni vacancies", "PBEsol": "by Ni vacancies", "RPBE": "by Ni vacancies", "optB86b-vdW": "by Ni vacancies"}}}, "notes_on_the_results": {"doubts": ["The route by Ni vacancies has doubts, which its own record lists."]}, "run_times": ["r²SCAN relaxation of the perfect supercell, in our DFT code (108 atoms): 38 s on 16 vCPUs (AMD EPYC).", "r²SCAN single points at the full cutoff, on the fine mesh with a search for lower electronic states, and on the coarse mesh, in our DFT code, 8 runs (108 to 109 atoms): 33 to 80 s each on one H100.", "single points in PBEsol, RPBE, optB86b-vdW, in our DFT code, 4 runs (108 to 109 atoms): 25 to 110 s each on one H100.", "relaxations of a reference crystal or molecule in each functional, in our DFT code, 8 runs (1 to 8 atoms): 6 to 33 s each on 8 vCPUs (AMD EPYC).", "a search for single sites' forms with the learned potential PET-MAD-S 1.6, which only proposes structures, 2 runs (108 atoms): 62 to 101 s each on 4 vCPUs (Intel Xeon).", "r²SCAN relaxations of one site, in our DFT code, 2 runs (108 atoms): 178 to 296 s each on 8 vCPUs (AMD EPYC, Intel Xeon Platinum 8488C).", "a search for forms and paths with the learned potential PET-MAD-S 1.6, which only proposes structures (109 atoms): 1,981 s on 8 vCPUs (AMD EPYC).", "a stretch of the search for the lowest path, which is many r²SCAN relaxations and elastic bands, in our DFT code (109 atoms): 1,224 s on one H100."]}